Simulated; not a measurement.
{"material": "amorphous As₂₁In₁₇Se₅₆S₆", "nominal_atomic_percent": {"As": 21.0, "In": 17.0, "S": 6.0, "Se": 56.0}, "how_its_cells_were_made": "A learned potential (a NEP) cooled 6 melts of about 100 atoms (starting temperature 1200 K) at 0.7 to 2.1 K/ps, under 0.3 GPa, and another, PET-MAD, annealed them. VASP, in r²SCAN+rVV10 without spin, then relaxed each glass's atoms and volume at 0 K. The melts were cooled under a load, which was chosen to bring six trial glasses near their measured densities. So fast a quench leaves more disorder than a real glass has, and the composition may really crystallise or unmix.", "cells": 6, "density": {"method": "The volume that VASP's r²SCAN+rVV10 gave after the learned potential's quench.", "known_error": "It was about 4% under the measured density in 32 chalcogenide glasses and films.", "g_per_cm3": 4.83}, "thermal_conductivity": {"method": "Calculated by the harmonic theory of Allen and Feldman, in r²SCAN+rVV10 without spin, by our plane-wave PAW DFT code. That relaxed each cell's atoms again at its volume, to 0.003 eV/Å, and found its force constants by perturbation theory, at 300 eV and Γ. They were interpolated to 4×4×4 wavevectors, with the long-ranged forces of the Born charges. Those forces are left out in cells 1, 2 and 4, where the filled and empty levels at that k-point, which may be a defect's, lie within 0.5 eV, and the levels there are smeared by 0.05 eV. A mode's diffusivity sums its couplings to the others by the heat flux, and we gave that sum's delta function a Gaussian's standard deviation of 0.4 to 0.42 meV, which is four spacings of the lower half of the modes. The modes have Bose–Einstein statistics, and the structure is frozen at every temperature. Anharmonicity, the long free paths of sound waves, any electrons' heat and a film's interfaces are left out.", "known_error": "It usually reads low, and it failed its check on changes. For about 35 chalcogenide glasses and films at room temperature, it gave a median of about 0.75 of the measured value, and 0.6 to 1.15 for eight in ten. Most bulk selenides read about 0.7, as did Ge₂Sb₂Te₅, the best-measured film, while one laboratory's films and two Te-rich glasses mostly read high. It followed the changes among bulk Ge–Ga–Se glasses, but among like tellurides it did worse than assuming none. Other temperatures are unchecked, and many such glasses soften or crystallise below 600 K.", "numerical_tests": "In tests on about ten chalcogenide cells, another k-point moved the value at 300 K by up to 4%, and the recommended 500 eV by about 1% at most. Leaving out the Born charges' forces lowered it by 2 to 6%. VASP's force constants, with our own sum, gave 7% more in one cell. Twice the atoms moved GeSe₂'s by −1 ± 3%.", "cautions": ["Some of these results are doubtful; see the notes after them."], "at_300_k_w_per_m_k": 0.165, "its_standard_error_over_the_cells": 0.006, "by_cell_at_300_k_w_per_m_k": {"1": 0.172, "2": 0.149, "3": 0.172, "4": 0.147, "5": 0.181, "6": 0.172}, "thermal_diffusivity_at_300_k_mm2_per_s": 0.117, "by_temperature_w_per_m_k": {"100 K": 0.148, "150 K": 0.158, "200 K": 0.162, "250 K": 0.164, "300 K": 0.165, "400 K": 0.167, "500 K": 0.167, "600 K": 0.168}, "notes_on_the_results": {"cautions": ["In cell 3, some interpolated modes away from Γ are imaginary, and are left out."]}}, "minimum_thermal_conductivity": {"method": "Cahill and Pohl's formula, for comparison, with the speeds of sound from Voigt's averages of VASP's r²SCAN+rVV10 elastic constants. For those a learned potential proposed how the ions follow a strain.", "known_error": "It reads high. For about 35 chalcogenides, the value at 300 K was a median 1.3 times the measured one, and 1.1 to 2.1 for eight in ten. Such cells' Young's moduli average about 14% under the measured ones, so the speeds are probably a little low.", "longitudinal_and_transverse_speeds_km_per_s": [2.51, 1.34], "at_300_k_w_per_m_k": 0.31, "at_high_temperature_w_per_m_k": 0.31}, "thermodynamics": {"method": "Our harmonic sums over the same r²SCAN+rVV10 modes of our DFT code, at constant volume.", "known_error": "They weren't checked against measurements. They leave out anharmonicity, expansion, the glass transition and the configurational entropy.", "heat_capacity_j_per_g_k": {"100 K": 0.217, "150 K": 0.257, "200 K": 0.276, "250 K": 0.286, "300 K": 0.292, "400 K": 0.298, "500 K": 0.301, "600 K": 0.303}, "vibrational_entropy_at_300_k_j_per_k_and_mole_of_atoms": 41.4, "zero_point_energy_mev_per_atom": 25.8}, "vibrations": {"method": "Our sums over the same harmonic r²SCAN+rVV10 modes and Allen–Feldman diffusivities of our DFT code, with the cells pooled. A participation ratio is 1 where all atoms share a mode's energy equally.", "known_error": "They weren't checked against measurements. In four cells of various glasses, VASP's wavenumbers agreed within about 5 cm⁻¹ (root mean square). So small a cell describes the lowest band poorly, and overstates a localised mode's participation ratio.", "columns": ["per cent of the modes", "their mean diffusivity in mm²/s", "per cent of the conductivity at 300 K", "their mean participation ratio at Γ", "per cent of the infrared intensity at Γ, by the Born charges of cells 3, 5 and 6"], "by_wavenumber_per_cm": {"0 to 50": [15.5, 0.305, 42.1, 0.45, 3.2], "50 to 100": [25.8, 0.155, 35.4, 0.44, 10.0], "100 to 150": [15.7, 0.074, 10.1, 0.29, 14.2], "150 to 200": [15.7, 0.045, 6.0, 0.19, 29.5], "200 to 250": [16.7, 0.038, 5.1, 0.16, 27.0], "250 to 300": [8.2, 0.019, 1.2, 0.1, 9.5], "300 to 350": [1.3, 0.003, 0.0, 0.02, 4.5], "350 to 400": [1.0, 0.001, 0.0, 0.02, 1.9], "400 to 450": [0.1, 0.0, 0.0, 0.02, 0.2]}}, "dielectric_response": {"method": "Perturbation theory in r²SCAN+rVV10 by our DFT code, on one shifted k-point, with the ions' part from the harmonic modes at Γ. One soft mode can dominate that part in a cell, so these are medians over cells 3, 5 and 6.", "known_error": "These weren't checked against measurements, and defect levels in a quenched cell's gap can inflate them. In 99 chalcogenide cells the electronic constant was a median 6% above that of a method in VASP, and the static one 9%. In cell 5, the program warned that the k-points may be too few for this response.", "electronic_dielectric_constant": 8.52, "static_dielectric_constant": 20.9, "mean_born_charges_e": {"As": 2.1, "In": 3.17, "S": -1.9, "Se": -1.54}}, "notes_on_the_results": {"remarks": ["1 of the 6 melts showed Bragg peaks at first, and ended amorphous only when cooled again, faster."]}, "run_times": ["r²SCAN+rVV10 relaxation, perturbation theory and Allen–Feldman sums in our DFT code, 3 runs (100 atoms): 753 to 923 s each on 16 vCPUs (AMD EPYC).", "r²SCAN+rVV10 relaxation, perturbation theory with a field and Allen–Feldman sums in our DFT code, 3 runs (100 atoms): 1,085 to 1,248 s each on 16 vCPUs (AMD EPYC)."]}